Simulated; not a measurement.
{"material": "amorphous Nb₆₈La₃₂ oxide", "nominal_atomic_percent": {"La": 10.06, "Nb": 21.38, "O": 68.55}, "how_its_cells_were_made": "The learned potential PET-MAD-S 1.6 cooled 6 melts of about 102 atoms (starting temperature 3300 to 4100 K) at 74 to 89 K/ps, with its pressure corrected to DFT's, to 45% of their starting temperature, and then to 300 K in a few ps. VASP, in r²SCAN+rVV10 without spin, then relaxed each glass's atoms and volume at 0 K. Springs kept the hot anions from pairing. So fast a quench leaves more disorder than a real glass has, and the composition may really crystallise or unmix.", "cell": "Number 3 of 6. One cell's values scatter about the glass's.", "atoms_in_the_cell": {"La": 11, "Nb": 21, "O": 69}, "structure": {"method": "A learned potential's quench, last relaxed in r²SCAN+rVV10 by our DFT code.", "cubic_cell_side_angstrom": 11.339, "positions_angstrom": {"La": [[11.21, 0.18, 1.72], [6.64, 6.57, 11.07], [6.38, 4.16, 2.73], [3.37, 9.35, 7.17], [5.86, 10.4, 9.65], [0.73, 5.71, 7.92], [3.67, 6.36, 5.07], [6.84, 0.44, 2.01], [9.64, 6.87, 2.23], [0.71, 3.88, 1.72], [2.15, 1.67, 6.83]], "Nb": [[8.57, 1.56, 7.48], [5.55, 3.3, 7.02], [7.04, 2.72, 10.7], [3.31, 6.65, 1.67], [1.09, 8.99, 10.7], [4.18, 9.55, 1.35], [0.58, 4.64, 4.86], [3.31, 1.24, 3.06], [8.75, 9.78, 4.85], [3.51, 6.78, 9.37], [6.79, 7.89, 7.21], [2.68, 0.49, 10.11], [4.18, 3.79, 9.83], [0.98, 9.55, 4.63], [9.76, 4.96, 10.18], [8.55, 4.77, 6.12], [10.66, 1.65, 9.92], [6.02, 11.28, 6.01], [9.3, 1.69, 4.34], [11.32, 9.8, 7.72], [9.21, 9.56, 10.96]], "O": [[7.71, 2.1, 3.59], [4.26, 5.49, 2.8], [8.66, 2.1, 9.52], [8.12, 10.15, 9.65], [5.45, 3.89, 11.33], [10.16, 0.63, 7.98], [10.11, 6.36, 9.13], [10.67, 9.18, 9.45], [5.83, 9.16, 0.68], [8.17, 9.02, 6.51], [1.11, 1.4, 9.22], [4.21, 6.54, 0.05], [5.31, 4.68, 5.89], [0.02, 8.51, 3.54], [2.87, 1.85, 4.69], [6.83, 10.52, 4.46], [0.89, 3.55, 6.43], [8.56, 8.39, 3.77], [1.6, 9.99, 9.01], [8.02, 4.8, 4.43], [4.11, 8.52, 9.36], [11.05, 8.98, 0.64], [5.21, 7.63, 6.27], [3.77, 3.23, 7.81], [2.01, 1.74, 1.87], [6.44, 0.98, 11.0], [10.27, 5.36, 6.22], [7.63, 2.77, 1.09], [1.6, 6.1, 1.63], [0.47, 8.18, 7.24], [5.82, 9.86, 7.3], [6.89, 0.78, 7.8], [4.89, 2.13, 2.62], [2.61, 8.6, 0.63], [1.4, 6.12, 5.56], [5.0, 5.56, 9.15], [10.36, 0.04, 10.69], [8.68, 10.59, 1.11], [1.38, 10.7, 6.55], [10.53, 9.91, 5.75], [3.93, 8.14, 2.73], [6.69, 7.95, 9.01], [10.74, 5.04, 3.4], [9.47, 11.22, 3.61], [7.9, 4.63, 10.24], [2.6, 4.85, 9.75], [2.5, 8.57, 5.09], [8.45, 0.47, 5.87], [9.49, 2.73, 5.99], [4.42, 10.92, 2.6], [8.64, 7.83, 0.1], [3.68, 0.21, 8.56], [2.97, 6.76, 7.59], [10.42, 5.28, 0.53], [3.31, 2.21, 10.56], [1.93, 4.15, 3.77], [4.27, 11.08, 5.66], [5.84, 2.97, 9.05], [1.54, 10.9, 3.46], [1.59, 7.31, 9.92], [7.66, 6.22, 6.95], [5.65, 1.91, 5.81], [3.99, 10.87, 11.2], [1.48, 10.86, 0.01], [10.96, 2.3, 0.29], [10.82, 3.73, 9.25], [7.57, 3.43, 7.27], [7.47, 5.87, 1.74], [10.73, 2.21, 3.3]]}}, "density": {"method": "The volume that VASP's r²SCAN+rVV10 gave after the learned potential's quench.", "known_error": "It was 4% from the measured density (root mean square) in 45 oxide glasses and dense films.", "g_per_cm3": 5.22}, "thermal_conductivity": {"method": "Calculated by the harmonic theory of Allen and Feldman, in r²SCAN+rVV10 without spin, by our plane-wave PAW DFT code. That relaxed the cell's atoms again at its volume, to 0.003 eV/Å, and found its force constants by perturbation theory, at 500 eV and Γ. They were interpolated to 4×4×4 wavevectors, with the long-ranged forces of the Born charges. A mode's diffusivity sums its couplings to the others by the heat flux, and we gave that sum's delta function a Gaussian's standard deviation of 0.99 meV, which is four spacings of the lower half of the modes. The modes have Bose–Einstein statistics, and the structure is frozen at every temperature. Anharmonicity, the long free paths of sound waves, any electrons' heat and a film's interfaces are left out.", "known_error": "It usually reads low, and it failed its check on films. For about 55 bulk oxide glasses at room temperature, it gave a median 0.8 of the measured value, and 0.65 to 1.1 for eight in ten. About a quarter of those were measured as diffusivities, which we multiplied by our own heat capacities. For 19 oxide and nitride films the median was 0.8 too, but that range was 0.5 to 1.6, and it predicted the changes between one laboratory's films no better than assuming none. In–Zn and In–Ga–Zn oxides read 0.45 to 0.75, and no oxide of Hf or Zr could be checked. Other temperatures are nearly unchecked, and the cold values can be much lower still, as Si₃N₄'s was at 100 K.", "at_300_k_w_per_m_k": 0.703, "along_x_y_and_z_at_300_k_w_per_m_k": [0.721, 0.759, 0.629], "by_temperature_w_per_m_k": {"100 K": 0.388, "150 K": 0.511, "200 K": 0.597, "250 K": 0.659, "300 K": 0.703, "400 K": 0.76, "500 K": 0.793, "600 K": 0.813}}, "dielectric_response": {"method": "Perturbation theory in r²SCAN+rVV10 by our DFT code, on a shifted 2×2×2 mesh, with the ions' part from the harmonic modes at Γ. One soft mode can dominate that part in a cell.", "known_error": "These weren't themselves checked against measurements. In 356 oxide cells both constants were a median 2% above those of a method in VASP, whose static constant erred by about 25% against measured oxides. That one was 1.6 to 1.8 times too high for five of nine films with much La or Zr, and only 0.4 to 0.6 of the four highest measured constants, those of Nb₂O₅, SrTa₂O₆, LaLuO₃ and a bismuth borate.", "electronic_dielectric_constant": 4.36, "static_dielectric_constant": 21.9, "mean_born_charges_e": {"La": 4.59, "Nb": 5.44, "O": -2.39}}, "run_times": ["r²SCAN+rVV10 relaxation, perturbation theory with a field and Allen–Feldman sums in our DFT code (101 atoms): 682 s on 16 vCPUs (AMD EPYC)."]}